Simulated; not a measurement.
{"formula": "C12H14BiBr5N2", "space_group": "P2_1", "property": "refractive index and optical absorption", "method": {"name": "r²SCAN with spin–orbit coupling, by independent particles, with the shift that would give HSE06's gap without the coupling, and without excitons, local fields or phonons", "program": "dft", "known_error": "In our tests it missed 15 measured gaps of compounds of Tl, Pb or Bi by 0.4 eV on average, mostly too low, and eight refractive indices were 4% too high."}, "notes": ["Each transition is smeared by 0.1 eV, which limits how well an onset is placed.", "Local fields would lower the index and the absorption most for light polarised perpendicular to its chains.", "The remaining notes are on the crystal's structure and ground state.", "Without spin–orbit coupling, the gap in r²SCAN+rVV10 of a compound of Pb, Bi or Po can be far wider than the real one, as it is in PbTe and Bi₂Te₃.", "With spin–orbit coupling a gap in r²SCAN+rVV10 is usually too narrow, so it needn't be nearer the real one than the gap without."], "caution": "Some of these results are doubtful; see the notes after them.", "structure": {"cell": {"a": 5.815, "b": 16.371, "c": 10.116, "beta": 101.72}, "sites": [["N", "2a", 0.0202, 0.0041, 0.3555], ["N", "2a", 0.0212, 0.0951, 0.8471], ["H", "2a", -0.0164, 0.4715, 0.2052], ["H", "2a", 0.1087, 0.4942, 0.0635], ["H", "2a", 0.206, 0.1021, 0.4583], ["H", "2a", 0.104, 0.6016, 0.5448], ["H", "2a", 0.0018, 0.1286, 0.3086], ["H", "2a", 0.2045, 0.9969, 0.9503], ["H", "2a", 0.1837, 0.4714, 0.5069], ["H", "2a", 0.2488, 0.6191, 0.0525], ["H", "2a", 0.2774, 0.7639, 0.1161], ["H", "2a", 0.1987, 0.3266, 0.569], ["H", "2a", 0.2257, 0.886, 0.1387], ["H", "2a", 0.231, 0.0288, 0.2186], ["H", "2a", 0.2975, 0.2237, 0.6784], ["H", "2a", 0.2979, 0.0793, 0.7497], ["Bi", "2a", 0.4958, 0.2995, 0.2444], ["C", "2a", 0.009, 0.8426, 0.2759], ["C", "2a", 0.0048, 0.2574, 0.7712], ["C", "2a", 0.0337, 0.0086, 0.8855], ["C", "2a", 0.0316, 0.0899, 0.3979], ["C", "2a", 0.1344, 0.6454, 0.1134], ["C", "2a", 0.0956, 0.449, 0.5843], ["C", "2a", 0.1461, 0.7266, 0.1495], ["C", "2a", 0.1035, 0.3681, 0.6218], ["C", "2a", 0.1337, 0.9011, 0.2183], ["C", "2a", 0.1375, 0.9809, 0.2599], ["C", "2a", 0.1706, 0.204, 0.7367], ["C", "2a", 0.1756, 0.1237, 0.7755], ["Br", "2a", 0.0034, 0.2977, 0.2357], ["Br", "2a", 0.4263, 0.7228, 0.4993], ["Br", "2a", 0.4251, 0.3791, 0.9902], ["Br", "2a", 0.4722, 0.9574, 0.6313], ["Br", "2a", 0.4706, 0.1417, 0.1224]], "relaxed_in": "r²SCAN+rVV10", "starting_structure": "a measured one from the Crystallography Open Database"}, "values": {"refractive_index_at_long_wavelengths": 2.03, "electronic_permittivity": 4.13, "refractive_index_at_589_nm": 2.52, "refractive_index_at_589_nm_by_polarisation": {"nearly perpendicular to the ab plane": 2.09, "along b": 2.29, "at 4° from a": 3.17}, "birefringence_at_long_wavelengths": 0.229, "birefringence_at_589_nm": 1.08, "abbe_number": null, "onset_of_direct_absorption_at_1_per_μm_eV": 2.09, "onset_above_band_gap_eV": 0.01, "onset_of_direct_absorption_at_10_per_μm_eV": 2.13, "direct_absorption_at_589_nm_per_μm": 8.1, "efficiency_of_an_ideal_solar_cell_0.5_μm_thick_by_direct_absorption_percent": 20.5}, "ground_state": {"method": "r²SCAN+rVV10", "program": "dft", "energy_above_hull_meV_per_atom": 163, "magnetic_order": "none"}, "notes_on_the_results": {"notes": ["Every transition is moved up by 0.55 eV, which without the coupling would make the least direct gap 2.28 eV, as in HSE06. The coupling narrows r²SCAN's least direct gap by 0.19 eV, to 1.54 eV, which the shift makes 2.09 eV. It narrows r²SCAN's band gap by 0.19 eV, and the same change turns the 2.27 eV in HSE06 into 2.08 eV.", "The absorption at 589 nm is rough: near that height above the edge, a sum on this k-mesh without the coupling can give over three times the converged absorption.", "All polarisations reach 1 per μm together, at 2.09 eV.", "Up to 9 eV, the mean ε₂, smoothed by 0.1 eV, has 5 peaks, of which the lowest in energy and the most prominent are 2.0 at 2.2 eV, 3.0 at 3.7 eV, 5.4 at 4.4 eV and 3.5 at 6.3 eV.", "Light of 589 nm lies above the direct gap, so the index there is the real part of a complex one, which we haven't tested and which can change fast with the wavelength. The mean index rises by 0.0112 from 656 to 486 nm, for an Abbe number of 134.7, which doesn't count, since the crystal absorbs at or near those wavelengths.", "The mean indices, the absorption, its onsets and the efficiency are from n and k averaged over the three principal polarisations, whose permittivities are the eigenvalues of the complex tensor. The electronic permittivity is the mean of those eigenvalues in the static limit, and so needn't be the mean index squared. At 589 nm the three polarisations have indices of 2.10, 2.29 and 3.17, and coefficients 4πk/λ of 1.7, 1.4 and 21 per μm. Where the polarisations differ much, a real film or powder can be far from their mean, depending on its grains' size and orientation.", "Sunlight (AM1.5G) offers 12.8 mA/cm² above the band gap of 2.08 eV, of which a film 500 nm thick on a mirror, with no reflection at its front, absorbs 12.5. With only the radiative loss of a perfect absorber with that gap, a film's efficiency would be 20.5%.", "Without the coupling, by the same functional and shift, absorption would reach 1 per μm at 2.44 eV, which is 0.17 eV above its band gap of 2.27 eV; the spread between polarisations would be 0.30 eV; the index at 589 nm would be 2.15; a film's efficiency would be 13.5%.", "HSE06's own gap with the coupling is 1.83 eV, where this spectrum takes 2.08."]}, "run_times": {"this_property": ["r²SCAN single point, 2 runs (68 atoms): 17 s (12 k-points) and 39 s (48 k-points) on 16 vCPUs (AMD EPYC).", "r²SCAN single point with band energies, 3 runs (68 atoms, 12 k-points): from 28 s (bands at 16 k-points) to 39 s (bands at 35 k-points) on 16 vCPUs (AMD EPYC), summing to 95 s.", "HSE06 single point with band energies (68 atoms, 6 k-points, bands at 6 k-points): 36 s on 32 vCPUs (AMD EPYC).", "r²SCAN+SOC single point with band energies (68 atoms, 12 k-points, with a search for the band edges over many further k-points): 72 s on 16 vCPUs (AMD EPYC).", "r²SCAN+SOC single point with independent-particle optics (68 atoms, 20 k-points, 160-point k-mesh for the optics, 646 bands): 21 min on 16 vCPUs (AMD EPYC).", "r²SCAN single point with independent-particle optics, 2 runs (68 atoms, 20 k-points, 323 bands): 2.4 min (k·p interpolation between the k-points) and 5.0 min (160-point k-mesh for the optics) on 16 vCPUs (AMD EPYC).", "Together these used 8.8 vCPU-hours."]}}